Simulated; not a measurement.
{"formula": "V5Cr4Mn", "space_group": "P4/mmm", "property": "magnetic ground state among collinear orders", "method": {"name": "r²SCAN", "program": "dft", "known_error": "On metals of V to Ni other than oxides and halides in our tests, it told rightly whether a magnet has a net moment or is an antiferromagnet in 82 of 96, made strong magnets' net moments 14% too large on average, and gave moments to 13 of 22 that have no magnetic order. Its competing phases and elements may have used any of our builds. Put on one zero, their energies agreed within 0.13 meV per atom in nine of ten, but about one magnetic run in fifty ended in another state."}, "notes": ["The moments are spins alone, and a site's is that within a sphere whose radius is about 0.4 of its atom's shortest bond.", "A label such as V1 counts that element's sites, in the structure's order.", "Moments that are too large can reverse the polarisation's sign, as they do in iron.", "r²SCAN puts the magnetic metals Cr, Fe and Co too low in energy beside many of their compounds, so one that has been made can seem unstable, most of all where that element is among its competing phases.", "In our tests r²SCAN made most magnetic metals' net moments too large, a few by over half. A weak moment can be several times too large, and even a large one may not be real."], "caution": "Some of these results are doubtful; see the notes after them.", "structure": {"cell": {"a": 2.944, "c": 14.702}, "sites": [["V", "1a", 0, 0, 0], ["V", "2g", 0, 0, 0.1997], ["V", "2g", 0, 0, 0.3996], ["Cr", "2h", 0.5, 0.5, 0.1002], ["Cr", "2h", 0.5, 0.5, 0.301], ["Mn", "1d", 0.5, 0.5, 0.5]], "relaxed_in": "r²SCAN", "starting_structure": "a calculated one from the Alexandria database"}, "values": {"magnetic_order": "ferrimagnetic", "kind_of_order_is_decided_in_this_method": true, "net_moment_μB_per_formula_unit": 2.83, "magnetisation_T": 0.26, "site_moments_μB": {"V1": -0.96, "V2": -1.01, "V3": -1.38, "Cr1": 1.68, "Cr2": 1.75, "Mn": 2.19}, "spin_polarisation_at_fermi_level_percent": -69, "list_of_orders": [{"order": "the ground state's order (spins opposed in all of the Cr2–V3 pairs at 2.54 Å and all of the Cr1–V2 pairs at 2.54 Å)", "energy_meV_per_magnetic_atom": 0}, {"order": "spins opposed in all of the Cr2–V3 pairs at 2.54 Å (0.9 to 1.4 μB on only 3/5 of the V and 1.3 μB on Cr)", "energy_meV_per_magnetic_atom": 14.3}, {"order": "no moments", "energy_meV_per_magnetic_atom": 62}]}, "ground_state": {"method": "r²SCAN", "program": "dft", "energy_above_hull_meV_per_atom": 21}, "notes_on_the_results": {"notes": ["By their coarse meshes of k-points, the list's energies can be several meV off.", "The polarisation is averaged over about 0.1 eV, and is negative since it favours the minority spin.", "Spins are opposed in all of the Cr2–V3 pairs at 2.54 Å and in all of the Cr1–V2 pairs at 2.54 Å.", "This is the lowest state found from 93 collinear starts. The list's distances and energies, per V or Cr or Mn atom, are from rougher runs with fewer k-points, on the structure relaxed from parallel spins. Some spins of a parallel start turned over by themselves, so there is no relaxed parallel state to compare with."]}}